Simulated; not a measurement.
{"reaction": "Pt(acac)2 + NH3 → Pt(NH2)(acac) + Hacac", "what": "Exchange of acac in bis(acetylacetonato)platinum with NH3, in the gas", "ligands": {"acac": "acetylacetonato", "NH2": "amido"}, "about": "Each species is calculated as one uncharged molecule in vacuum, in its lowest form found, whatever its form in a real solid, liquid or vapour. Molecules are chosen to fill series, and some have never been made.", "series": ["Exchange of acac in M(acac)2 with NH3, in the gas", "Exchange of acac in Pt(acac)2 with a co-reactant, in the gas"], "method": {"program": "The DFT code, in Gaussian basis sets, with all electrons and scalar relativity (X2C).", "structures": "Shapes, conformers and spins were searched with the learned potential OrbMol-v2. The lowest few of each spin were then relaxed in PBE0-D3(BJ), which also gave the harmonic vibrations. That used x2c-TZVPPall on C and H, and the energies' basis on other atoms.", "energies": "Single points on those structures, each with a search for lower electronic states, in x2c-TZVPPall (quadruple zeta from K on) with added diffuse functions, and with no counterpoise correction. Open shells are unrestricted, and so is a singlet where that lowers it. Each species has the spin that is lowest in ωB97M-V, which is the main method. ωB97M(2) is a double hybrid. Its second-order term can fail badly for a partly filled d shell, above all in the first row.", "CCSD(T)": "On restricted Hartree–Fock orbitals, in x2c-TZVPPall, plus MP2's change on going to x2c-QZVPPall with added diffuse functions. Hf to Hg instead have cc-pwCVTZ-PP and cc-pwCVQZ-PP, with core potentials. The valence is correlated, with any shells just under it, and the rest is frozen. It isn't extrapolated to a complete basis.", "thermal_terms": "An ideal gas at 1 bar, of rigid rotors with PBE0-D3(BJ)'s unscaled harmonic vibrations. The entropy of modes under about 100 cm⁻¹ is damped by Grimme's formula. Only one conformer counts, so entropies and free energies of floppy molecules are rough. All the methods share these terms, and the spin–orbit shift.", "charges_and_bond_orders": "Intrinsic charges and spin populations come from the DFT code's own form of intrinsic atomic orbitals, and bond orders are Wiberg–Mayer indices in similar orbitals.", "spin_orbit_coupling": "Its shift is that of self-consistent two-component PBE0, in a triple-zeta basis with spin–orbit core potentials on heavy atoms. A light degenerate radical has its first-order lowering instead, and a free F, Cl or Br atom has its hydride's shift plus that lowering (an atom's from the DFT code's built-in PBE atom)."}, "check_against_measurements": "This reaction counts as unchecked, as the check had too few cases like it. On 30 measured exchange enthalpies (nearly all the mean, per ligand, of replacing all of a centre's halides, methyls or hydrides with HF or water), ωB97M-V is off by a mean of 5 kJ/mol (11%), and passes the marks that were set beforehand.", "check_of_the_search": "Of 139 random reactions that were searched again, with 2.5 times the effort and other random starts, 0 of 263 species and 2 of 32 saddles came out over 4 kJ/mol lower. The largest fall in a barrier was 41 kJ/mol (13%). The reaction enthalpies moved by a mean of 0.1 kJ/mol (0.04%). That leaves out 1 whose repeat hadn't ended.", "products_less_reactants": {"enthalpy_at_298_K_kJ_per_mol": {"ωB97M-V": 163.8, "PBE0-D3(BJ)": 153.8, "r²SCAN-D4": 155.4, "ωB97M(2)": 169.7, "CCSD(T)": 163.3}, "agreement": "The 5 values agree on its sign. They span 16 kJ/mol, or 10% of ωB97M-V's.", "its_parts_kJ_per_mol": {"ωB97M-V electronic energy": 171.0, "spin–orbit shift": -5.3, "PBE0-D3(BJ) zero-point energy": 1.6, "heating to 298 K": -3.5}, "PBE0-D3(BJ)_entropy_at_298_K_J_per_mol_K": 66, "ωB97M-V_Gibbs_energy_at_1_bar_kJ_per_mol": {"298 K": 144, "500 K": 130, "700 K": 115}, "D3(BJ)_dispersion's_part_of_PBE0's_value_kJ_per_mol": 8.8}, "barrier": {"path": "One step, in the reactant's spin, in which one molecule of the co-reactant binds to the centre, and passes a hydrogen to the leaving ligand's donor atom. No other mechanism was searched, and one may be faster. Any complex of the two reactants isn't calculated here. Where a Lewis acid meets a base such as NH3 or H2O, the barrier from their complex can be higher by 100 kJ/mol or more.", "no_result": "In 32 tries the learned potential OrbMol-v2 found no saddle point that joins these reactants and products. That doesn't show that there is none."}, "species": [{"species": "Pt(acac)2", "name": "bis(acetylacetonato)platinum", "formula": "C10H14O4Pt", "spin": "singlet", "spins_tried": ["singlet", "triplet"], "starts_relaxed": {"by the learned potential": 38, "by DFT, until clearly higher": 2}, "in_PBE0-D3(BJ)": {"bonds_to_the_centre": [{"ligand": "acac", "count": 2, "binds": "by 2 of its 2 possible donor atoms", "distances_Å": {"Pt–O": [1.976, 1.976]}, "sum_of_those_bonds'_orders": 0.88, "ligand's_intrinsic_charge_e": -0.42}], "angles_degrees": {"O–Pt–O": [85, 95, 180]}, "centre's_charge_e": {"intrinsic": 0.84, "Bader": 1.01}, "dipole_moment_D": 0.0, "highest_filled_level_eV": -5.95, "orbital_gap_eV": 4.65, "zero_point_energy_kJ_per_mol": 598.5, "entropy_at_298_K_J_per_mol_K": 539, "strongest_harmonic_infrared_bands_[cm⁻¹,km/mol]": [[1452, 274], [1473, 132], [1506, 170], [1577, 705], [1628, 878]], "atoms_Å": "Pt 0.000 0.000 0.000; C -0.214 0.024 4.223; C -0.473 -0.385 2.806; O 0.149 0.310 1.945; C -1.340 -1.446 2.542; C -1.684 -1.940 1.283; C -2.637 -3.090 1.175; O -1.265 -1.509 0.165; H -0.735 -0.611 4.935; H -0.530 1.060 4.361; H 0.859 -0.014 4.418; H -1.788 -1.933 3.396; H -2.153 -3.910 0.641; H -2.971 -3.440 2.149; H -3.502 -2.786 0.583; C 2.635 3.092 -1.175; C 1.687 1.937 -1.282; O 1.265 1.509 -0.165; C 1.348 1.439 -2.541; C 0.480 0.378 -2.805; C 0.225 -0.034 -4.221; O -0.148 -0.313 -1.945; H 3.001 3.415 -2.147; H 3.478 2.808 -0.544; H 2.130 3.926 -0.683; H 1.802 1.921 -3.394; H -0.844 0.039 -4.430; H 0.508 -1.080 -4.348; H 0.775 0.578 -4.932"}}, {"species": "NH3", "name": "ammonia", "formula": "H3N", "smiles": "N", "spin": "singlet"}, {"species": "Pt(NH2)(acac)", "name": "(acetylacetonato)(amido)platinum", "formula": "C5H9NO2Pt", "spin": "singlet", "spins_tried": ["singlet", "triplet"], "starts_relaxed": {"by the learned potential": 66, "by DFT, until clearly higher": 2}, "in_PBE0-D3(BJ)": {"bonds_to_the_centre": [{"ligand": "NH2", "count": 1, "distances_Å": {"Pt–N": 1.851}, "bond_order": 1.06, "relaxed_force_constant_N_per_m": 442, "ligand's_intrinsic_charge_e": -0.26}, {"ligand": "acac", "count": 1, "binds": "by 2 of its 2 possible donor atoms", "distances_Å": {"Pt–O": [1.995, 1.997]}, "sum_of_those_bonds'_orders": 0.86, "ligand's_intrinsic_charge_e": -0.41}], "angles_degrees": {"N–Pt–O": [136, 137], "O–Pt–O": [87]}, "centre's_charge_e": {"intrinsic": 0.67, "Bader": 0.76}, "dipole_moment_D": 1.8, "highest_filled_level_eV": -6.12, "orbital_gap_eV": 4.36, "zero_point_energy_kJ_per_mol": 367.9, "entropy_at_298_K_J_per_mol_K": 430, "strongest_harmonic_infrared_bands_[cm⁻¹,km/mol]": [[747, 85], [1447, 149], [1471, 72], [1581, 396], [1639, 370]], "atoms_Å": "Pt 0.000 0.000 0.000; N -1.172 1.166 -0.833; H -2.139 1.300 -0.569; H -0.936 1.765 -1.613; C 2.878 -0.354 3.155; C 2.046 -0.806 1.996; O 1.285 0.091 1.523; C 2.148 -2.111 1.527; C 1.397 -2.583 0.456; C 1.544 -4.001 0.000; O 0.555 -1.907 -0.208; H 3.518 -1.148 3.532; H 3.492 0.495 2.849; H 2.221 -0.006 3.955; H 2.836 -2.785 2.015; H 0.583 -4.511 0.093; H 1.815 -4.014 -1.057; H 2.295 -4.539 0.575"}}, {"species": "Hacac", "name": "acetylacetone (enol)", "formula": "C5H8O2", "smiles": "CC(=O)/C=C(/C)O", "spin": "singlet"}], "run_times": ["search over shapes, conformers and spins, with the learned potential OrbMol-v2, 4 runs (4 to 29 atoms): 11 to 203 s each on 4 vCPUs (AMD EPYC, Intel Xeon).", "PBE0-D3(BJ) relaxations and vibrations, in the DFT code (29 atoms): 356 s on 16 vCPUs (AMD EPYC).", "single points in four functionals, with PBE0's charges and bond orders, in the DFT code (29 atoms): 172 s on 16 vCPUs (AMD EPYC).", "PBE0-D3(BJ) relaxations and vibrations, in the DFT code, 2 runs (4 to 15 atoms): 7 to 47 s each on 4 vCPUs (AMD EPYC).", "single points in four functionals, with PBE0's charges and bond orders, in the DFT code, 2 runs (4 to 15 atoms): 15 to 66 s each on 4 vCPUs (AMD EPYC).", "PBE0-D3(BJ) relaxations and vibrations, in the DFT code (18 atoms): 378 s on 8 vCPUs (AMD EPYC).", "single points in four functionals, with PBE0's charges and bond orders, in the DFT code (18 atoms): 562 s on 8 vCPUs (AMD EPYC).", "PBE0 single points without and with spin–orbit coupling, in the DFT code (29 atoms): 17 s on 16 vCPUs (AMD EPYC).", "CCSD(T) in a triple-zeta basis, and MP2 in a quadruple-zeta one, in the DFT code (29 atoms): 78 s on one H200.", "PBE0 single points without and with spin–orbit coupling, in the DFT code, 2 runs (4 to 15 atoms): 3 to 7 s each on 4 vCPUs (AMD EPYC).", "CCSD(T) in a triple-zeta basis, and MP2 in a quadruple-zeta one, in the DFT code (4 atoms): 3 s on 4 vCPUs (AMD EPYC).", "PBE0 single points without and with spin–orbit coupling, in the DFT code (18 atoms): 16 s on 8 vCPUs (AMD EPYC).", "CCSD(T) in a triple-zeta basis, and MP2 in a quadruple-zeta one, in the DFT code (18 atoms): 399 s on 32 vCPUs (AMD EPYC).", "CCSD(T) in a triple-zeta basis, and MP2 in a quadruple-zeta one, in the DFT code (15 atoms): 54 s on 16 vCPUs (AMD EPYC).", "search for the saddle point, with the learned potential OrbMol-v2 (33 atoms): 1,501 s on 4 vCPUs (AMD EPYC)."]}